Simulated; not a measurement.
{"what": "the O 1s and Zn 2p XPS lines at a defect", "defect": "a vacancy of Ga", "passivant": "H", "place": "2.2 Å into the amorphous InGa₃Zn₂O₈ from interface 1, amorphous InGa₃Zn₂O₈ under amorphous Al₂O₃", "stack": "amorphous Al₂O₃ on amorphous InGa₃Zn₂O₈", "model": "The clean cell has 270 atoms and is 11.0 × 11.0 Å in the plane. It repeats 14 Å of amorphous InGa₃Zn₂O₈ and 11 Å of amorphous Al₂O₃, with no vacuum. The periodic stack has 14 Å of amorphous InGa₃Zn₂O₈ and 11 Å of amorphous Al₂O₃, with two abrupt interfaces and no hydrogen. Both glasses were melted and quenched together, with walls to keep their cations from mixing, on the learned potential NEP89, and then annealed on the learned potential PET-MAD, while a restraint kept the layers from polarising along the normal. This one was chosen from 8 that r²SCAN relaxed, by their energies, gaps, built-in fields and odd coordinations. It was quenched as InGaZnO₄, and Ga then replaced half of the In, evenly in depth and on the sites with fewer neighbours. r²SCAN aged it by keeping whichever of 1022 local disturbances lowered it, and relaxed its atoms and its period at a fixed area. The glass rearranged on that replacement, with atoms moving by up to 2.2 Å, so a site may have other neighbours than in the InGaZnO₄ stack. It is one model of many possible local structures.", "method": "XPS binding energies by ΔSCF in VASP 6.6.1, with plane waves to 420 eV and PAW potentials, in the screened hybrid HSE06, the meta-GGA r²SCAN and the GGA PBEsol, each self-consistent. A binding energy is the total energy with one core electron taken from one atom, less the ground state's, with the atoms held. The valence electrons relax about the hole. The hole is spherical and has no spin, and the other core electrons are frozen, so there are no multiplets, spin–orbit splittings, satellites or widths. The structures were relaxed beforehand in our DFT code's HSE06. The runs have the one k-point (¼, ¼, ¼). The electron leaves the cell, and the hole's periodic images are removed by this study's own solution of Komsa and Pasquarello's model, with the layers' calculated optical permittivities. That leaves a lone hole at its nearest interface, with the thick layer on each side going on for ever, and with any layer of under 8.5 Å between them as it is. No layer has free carriers. The defect has the lowest form that a search found near its site, from starts that were built by rule or proposed by learned potentials. It's named as it was built, and its bonds show what it became. Only a few of the added and near atoms have a hole. Most near ones were picked for a bond to an added atom or for the largest change of their potential in our DFT code, so they aren't typical. Each charge has the spin that a search for lower electronic states found in our DFT code, and keeps it with the hole. Of the charges that stayed at the defect, those given are up to three that HSE06 has lowest as the Fermi level crosses the upper half of the gap of amorphous InGa₃Zn₂O₈, with the one at its top, and the neutral one of a bare O vacancy. None under −4 was tried, and those over +4 only for some impurities and added protons. The defect's own images are removed by that model too, with static permittivities, and its cell is lined up with the clean stack at the far atoms. The PAW files are Al_GW, Ga_d, H, In_d, O and Zn. VASP's warning from BRMIX comes once, as a charged cell's run starts from neutral atoms' densities, and is harmless there. Where mixing didn't settle, a run went on by direct minimisation, and any error from FEXCP is that first try's.", "known_errors": "Against measurements, this study's HSE06 values (r²SCAN's at metals) were off on average by 0.32 eV (28.4%) in 55 shifts of atoms at interfaces or defects (with the right sign in 50 of the 51 of 0.3 eV or more), 0.33 eV (12.1%) in 16 shifts between layers (with the right sign in 16 of the 16 of 0.3 eV or more) and 0.42 eV (42% of a typical shift of 1 eV) in 38 lines counted from another element's or from a metal's Fermi level. Our marks are 25% with nine right signs in ten for each of the first two groups, and 0.5 eV for the third. By those, the first misses. Without GeO₂'s values, whose miss led us to change Ge's PAW file, the first group was 0.29 eV (26.6%) off, and the first misses. 49 more measured values have no calculated one. A measured peak's assignment to a bonding is itself often inferred, and some were measured on another shell, as Ga's and Ge's 3d. Of the shifts in the first two groups, O's 12 were 0.50 eV (32.1%) off. As a test of the frozen core, HSE06's shifts between gas molecules were set against all-electron ΔSCF in PySCF: O 1s was, on average over 15 shifts, 0.02 eV (1%) off; Zn 2p was, on average over 2 shifts, 0.07 eV (5%) too small. In r²SCAN, a cell of twice the area moved six shifts in three clean stacks by up to 0.04 eV (4% of a shift of 1 eV), and a 4 × 4 mesh of k-points by up to 0.01. A shift between two layers includes this model's interface dipole. Its error can only be judged from the band offsets, which have the functional's own error too. Over this study's defects the size checks average 0.02, 0.03 and 0.07 eV at charges 0, ±1 and ±2 (about 9, 3 and 6% of the initial-state changes), though far-reaching forms have none. At ±3 and ±4, where few have one, the correction for the defect's images averages 0.4 eV (25%). No higher charge has one, so those are the least sure. ", "notes": ["With the defect in charge 0, O138 lies 2.0 Å from its own site in the clean stack; Zn47 lies 1.5 Å from its own site in the clean stack; 10 bonds beyond the defect's own atoms have formed or broken, so the changes include a rearrangement of the stack.", "With the defect in charge −2, a neighbouring Zn has moved into the vacant site; Zn47 lies 3.0 Å from its own site in the clean stack; Zn47 has moved onto the site of Ga3; 8 bonds beyond the defect's own atoms have formed or broken, so the changes include a rearrangement of the stack.", "A hole and its periodic images can pull an empty level under the filled ones, and the lowest state then has electrons in that level, which sudden photoemission need not put there. Where that happened or was likely, or the run didn't settle, the value is instead that of the state which direct minimisation reaches from the ground state's orbitals, with no empty bands, of which VASP warns. That is so in r²SCAN for O138 in charge 0.", "No value is given where the hole pulls an empty level under the filled ones, and draws electrons into it, which sudden photoemission need not do. That is so in PBEsol for O138 in charge 0."], "conventions": "A shift is positive where the binding energy is higher, and counts from a layer's mean line in the clean stack: O 1s and Zn 2p from that of the amorphous InGa₃Zn₂O₈ and O 1s from that of the amorphous Al₂O₃. A mean line is that of the layer's regular inner atoms, with their mean initial state and the mean screening of up to three of them. A shift's initial-state part is that of the core's Kohn–Sham level in the ground state, and its final-state part is the rest, which comes from how the hole is screened. Where both layers have an element, each atom's shift counts from the layer in which it lies. No shift between the two layers is given, since this model's interface dipole is probably far from a real stack's. Each binding energy is calculated as a difference from the same line in a gas, and put on an absolute scale by the measured O 1s at 539.9 eV in H₂O (as given in Huang, J. Chem. Theory Comput., 20, 7990, 2024) and Zn 2p₃/₂ at 1029.1 eV in Zn (as given in J. Chem. Phys., 68, 696, 1978). A shift uses no measured value. The valence edge of amorphous InGa₃Zn₂O₈ is its bulk's, at the layer's middle in the clean stack, in each functional's own bands, and a crystal's includes spin–orbit coupling. Its distance from this cell's last filled level is our DFT code's, with r²SCAN's for PBEsol. A measurement from the Fermi level is higher by that level's height over the edge. An IAO charge is an atom's charge in our DFT code's intrinsic atomic orbitals, in HSE06, without the hole. Atoms keep their numbers in the clean stack. A depth counts from the plane that divides two layers, which an interface's own atoms can lie on either side of. Interface 1 is amorphous InGa₃Zn₂O₈ under amorphous Al₂O₃. Interface 2 is amorphous InGa₃Zn₂O₈ over amorphous Al₂O₃. Added atoms follow the last. A change is an atom's binding energy with the defect, less its own in the clean stack. Places in Å count from the defect's centre, with z across the layers. In the model of the images the defect is three Gaussian charges of either sign, at that centre and 4 Å above and below it, which add up to its own and are fitted to the far atoms' levels.", "mean_lines_of_the_clean_stack": [{"line": "Zn 2p", "layer": "amorphous InGa₃Zn₂O₈", "inner_atoms": 12, "of_which_a_hole_counts_in_the_mean": 3, "shift_eV": "the zero", "Zn 2p₃/₂ binding energy from the valence edge of amorphous InGa₃Zn₂O₈, eV": {"HSE06": 1019.13, "r²SCAN": 1019.85, "PBEsol": 1019.98}, "standard_deviation_of_their_initial_state_shifts_in_PBEsol_eV": 0.38, "slope_of_the_layer's_initial_state_shifts_along_z_in_PBEsol_eV_per_nm": 0.11, "part of the line that is screening by the other layers, in the continuum model, eV": 0.04}, {"line": "O 1s", "layer": "amorphous InGa₃Zn₂O₈", "inner_atoms": 45, "of_which_a_hole_counts_in_the_mean": 3, "shift_eV": "the zero", "O 1s binding energy from the valence edge of amorphous InGa₃Zn₂O₈, eV": {"HSE06": 528.02, "r²SCAN": 528.86, "PBEsol": 529.22}, "standard_deviation_of_their_initial_state_shifts_in_PBEsol_eV": 0.39, "slope_of_the_layer's_initial_state_shifts_along_z_in_PBEsol_eV_per_nm": 0.11, "part of the line that is screening by the other layers, in the continuum model, eV": 0.03}, {"line": "O 1s", "layer": "amorphous Al₂O₃", "inner_atoms": 39, "of_which_a_hole_counts_in_the_mean": 3, "shift_eV": "the zero", "standard_deviation_of_their_initial_state_shifts_in_PBEsol_eV": 0.45, "slope_of_the_layer's_initial_state_shifts_along_z_in_PBEsol_eV_per_nm": -0.11, "part of the line that is screening by the other layers, in the continuum model, eV": -0.04}], "the_same_atoms_in_the_clean_stack": [{"atom": "O246", "place": "1.9 Å into the amorphous InGa₃Zn₂O₈ from interface 1", "bonds_angstrom": {"Ga18": 1.853, "Zn47": 1.896, "Ga3": 1.931}, "bond_angles_degrees": [104, 119, 130], "iao_charge": -0.91, "O 1s shift, eV": {"HSE06": 0.62, "r²SCAN": 0.64, "PBEsol": 0.6}, "parts_of_PBEsol's_shift_eV": {"initial_state": 0.46, "final_state": 0.14}}, {"atom": "O138", "place": "1.5 Å into the amorphous InGa₃Zn₂O₈ from interface 1", "bonds_angstrom": {"Ga3": 1.845, "Ga14": 1.869, "Zn59": 1.978}, "bond_angles_degrees": [96, 126, 138], "iao_charge": -0.92, "O 1s shift, eV": {"HSE06": -0.43, "r²SCAN": -0.38, "PBEsol": -0.34}, "parts_of_PBEsol's_shift_eV": {"initial_state": -0.56, "final_state": 0.22}}, {"atom": "Zn47", "place": "0.1 Å into the amorphous InGa₃Zn₂O₈ from interface 1", "bonds_angstrom": {"O246": 1.896, "O216": 1.934, "O226": 2.008, "O240": 2.038}, "iao_charge": 1.55, "Zn 2p shift, eV": {"HSE06": 0.53, "r²SCAN": 0.54, "PBEsol": 0.55}, "parts_of_PBEsol's_shift_eV": {"initial_state": 0.47, "final_state": 0.08}}], "with_the_defect": [{"charge": "0", "net_spin_moment_mu_B": 0, "Fermi levels at which our DFT code's HSE06 has it lowest of the charges that stayed at the defect, in eV over the valence edge of amorphous InGa₃Zn₂O₈ where that layer comes nearest, in a gap of 2.86 eV": [1.43, 1.71], "place": "1.5 Å into the amorphous InGa₃Zn₂O₈ from interface 1", "new_bonds_angstrom": {"Ga12–O138": 1.97, "Ga14–O115": 2.04, "Ga29–O104": 2.12, "Ga29–O261": 2.3, "In38–O138": 2.23, "Zn47–O266": 2.19, "Zn47–O268": 2.03, "O82–Al176": 2.13, "O138–O266": 1.45, "Al157–O230": 2.25, "O246–H271": 0.98}, "broken_bonds_angstrom": {"Ga6–O258": 3.18, "Ga12–O119": 3.45, "Ga14–O138": 4.22, "In33–O224": 3.25, "In38–O266": 3.1, "Zn47–O240": 3.51, "Zn59–O138": 3.0, "O82–Al149": 2.55}, "atoms_with_a_hole": [{"atom": "O246", "which": "bonded to the added H", "place": "1.6 Å into the amorphous InGa₃Zn₂O₈ from interface 1", "bonds_angstrom": {"H271": 0.982, "Ga18": 1.854, "Zn47": 2.0}, "bond_angles_degrees": [109, 111, 130], "iao_charge": -0.85, "O 1s shift, eV": {"HSE06": 1.77, "r²SCAN": 1.77, "PBEsol": 1.6}, "parts_of_PBEsol's_shift_eV": {"initial_state": 0.82, "final_state": 0.78}, "change_eV": {"HSE06": 1.15, "r²SCAN": 1.13, "PBEsol": 1.0}, "parts_of_PBEsol's_change_eV": {"initial_state": 0.36, "final_state": 0.64}}, {"atom": "O138", "which": "3.3 Å from the defect's centre", "place": "3.2 Å into the amorphous InGa₃Zn₂O₈ from interface 1", "bonds_angstrom": {"O266": 1.451, "Ga12": 1.966, "In38": 2.233}, "bond_angles_degrees": [113, 115, 130], "iao_charge": -0.44, "O 1s shift, eV": {"HSE06": 1.79, "r²SCAN": 1.69}, "change_eV": {"HSE06": 2.22, "r²SCAN": 2.07}}, {"atom": "Zn47", "which": "1.2 Å from the defect's centre", "place": "0.9 Å into the amorphous InGa₃Zn₂O₈ from interface 1", "bonds_angstrom": {"O216": 1.989, "O246": 2.0, "O268": 2.034, "O226": 2.143, "O266": 2.193}, "iao_charge": 1.54, "Zn 2p shift, eV": {"HSE06": 0.24, "r²SCAN": 0.23, "PBEsol": 0.23}, "parts_of_PBEsol's_shift_eV": {"initial_state": -0.03, "final_state": 0.26}, "change_eV": {"HSE06": -0.29, "r²SCAN": -0.3, "PBEsol": -0.32}, "parts_of_PBEsol's_change_eV": {"initial_state": -0.5, "final_state": 0.18}}], "near_atoms_angstrom": {"O246": [-0.45, -0.86, -0.08], "Zn47": [1.05, 0.29, 0.58], "H271": [-0.91, -1.31, 0.66], "O268": [0.29, 2.17, 0.6], "Ga18": [-0.56, -1.92, -1.6], "O266": [2.08, 0.92, -1.26], "O103": [-1.22, 1.71, -1.99], "In40": [-2.67, 0.38, -1.24], "Ga12": [-0.1, 2.8, -1.03], "O105": [-2.92, 0.6, 0.87], "O138": [1.63, 2.21, -1.74], "O204": [-2.22, -2.19, 1.59], "Al153": [-0.94, 0.11, 3.41], "O240": [-0.34, -1.57, 3.2], "Ga6": [2.24, -0.27, -2.8], "Al149": [-3.49, -0.99, 1.26], "O253": [-1.25, -3.51, -0.97], "O130": [-3.58, -1.48, -0.46], "Ga8": [-2.51, -3.58, 0.43]}, "PBEsol's initial-state changes of the near atoms' lines, with no hole, eV": {"O246 1s": 0.36, "Zn47 2p": -0.5, "O268 1s": -0.5, "Ga18 2p": 0.11, "O266 1s": 2.22, "O103 1s": -0.17, "In40 3d": 0.07, "Ga12 2p": -0.2, "O105 1s": -0.09, "O138 1s": 1.81, "O204 1s": 0.45, "Al153 2p": -0.43, "O240 1s": -1.11, "Ga6 2p": 0.11, "Al149 2p": -0.03, "O253 1s": 0.14, "O130 1s": 0.0, "Ga8 2p": 0.26}}, {"charge": "−2", "net_spin_moment_mu_B": 0, "Fermi levels at which our DFT code's HSE06 has it lowest of the charges that stayed at the defect, in eV over the valence edge of amorphous InGa₃Zn₂O₈ where that layer comes nearest, in a gap of 2.86 eV": [1.72, 2.86], "place": "1.6 Å into the amorphous InGa₃Zn₂O₈ from interface 1", "new_bonds_angstrom": {"Zn47–O138": 1.89, "Zn47–O266": 1.96, "Zn47–O268": 1.96, "O82–Al176": 2.07, "O98–Al182": 2.06, "Al192–O216": 1.89, "O246–H271": 0.97}, "broken_bonds_angstrom": {"Zn47–O216": 3.5, "Zn47–O226": 3.16, "Zn47–O240": 5.07, "O82–Al149": 2.56, "O98–Al192": 2.72}, "atoms_with_a_hole": [{"atom": "O246", "which": "bonded to the added H", "place": "1.9 Å into the amorphous InGa₃Zn₂O₈ from interface 1", "bonds_angstrom": {"H271": 0.965, "Ga18": 1.847, "Zn47": 2.102}, "bond_angles_degrees": [106, 118, 129], "iao_charge": -0.83, "O 1s shift, eV": {"HSE06": 1.35, "r²SCAN": 1.36, "PBEsol": 1.21}, "parts_of_PBEsol's_shift_eV": {"initial_state": 0.35, "final_state": 0.86}, "change_eV": {"HSE06": 0.73, "r²SCAN": 0.73, "PBEsol": 0.61}, "parts_of_PBEsol's_change_eV": {"initial_state": -0.1, "final_state": 0.71}}, {"atom": "O138", "which": "2.7 Å from the defect's centre", "place": "1.4 Å into the amorphous InGa₃Zn₂O₈ from interface 1", "bonds_angstrom": {"Ga14": 1.84, "Zn47": 1.893, "Zn59": 1.92}, "bond_angles_degrees": [98, 127, 133], "iao_charge": -1.13, "O 1s shift, eV": {"HSE06": -1.61, "r²SCAN": -1.51, "PBEsol": -1.38}, "parts_of_PBEsol's_shift_eV": {"initial_state": -1.55, "final_state": 0.17}, "change_eV": {"HSE06": -1.18, "r²SCAN": -1.14, "PBEsol": -1.04}, "parts_of_PBEsol's_change_eV": {"initial_state": -1.0, "final_state": -0.04}}, {"atom": "Zn47", "which": "1.3 Å from the defect's centre", "place": "2.1 Å into the amorphous InGa₃Zn₂O₈ from interface 1", "bonds_angstrom": {"O138": 1.893, "O268": 1.957, "O266": 1.962, "O246": 2.102}, "iao_charge": 1.53, "Zn 2p shift, eV": {"HSE06": -0.99, "r²SCAN": -0.96, "PBEsol": -0.85}, "parts_of_PBEsol's_shift_eV": {"initial_state": -1.02, "final_state": 0.17}, "change_eV": {"HSE06": -1.52, "r²SCAN": -1.5, "PBEsol": -1.4}, "parts_of_PBEsol's_change_eV": {"initial_state": -1.49, "final_state": 0.09}}], "near_atoms_angstrom": {"O246": [-0.58, -0.75, -0.34], "H271": [-0.56, -0.98, 0.6], "Zn47": [0.59, 0.98, -0.56], "O268": [-0.42, 2.15, 0.64], "O226": [0.21, 0.26, 2.5], "O138": [2.29, 1.49, 0.11], "Ga18": [-0.87, -2.11, -1.55], "O266": [0.95, 0.93, -2.48], "O216": [2.23, -1.43, 1.38], "O103": [-1.89, 1.63, -1.79], "Al180": [-0.14, 2.05, 2.41], "In40": [-3.11, 0.05, -1.16], "Ga12": [-1.67, 2.91, -0.43], "O105": [-3.26, 0.28, 0.97], "Al153": [-1.24, -0.28, 3.48], "O240": [-0.67, -1.99, 3.34], "O204": [-2.56, -2.54, 1.74], "O253": [-1.5, -3.67, -0.84], "Al149": [-3.76, -1.33, 1.35]}, "PBEsol's initial-state changes of the near atoms' lines, with no hole, eV": {"O246 1s": -0.1, "Zn47 2p": -1.49, "O268 1s": -1.2, "O226 1s": -1.63, "O138 1s": -1.0, "Ga18 2p": -0.3, "O266 1s": -0.64, "O216 1s": -0.73, "O103 1s": -0.56, "Al180 2p": -1.0, "In40 3d": -0.35, "Ga12 2p": -0.66, "O105 1s": -0.39, "Al153 2p": -1.08, "O240 1s": -1.83, "O204 1s": -0.28, "O253 1s": -0.27, "Al149 2p": -0.49}}], "agreement_of_the_functionals_on_the_changes": {"margin": 0.1, "all methods": {"on_each_atom's_sign": {"agree": 6, "disagree": 0}, "on_each_pair's_order": {"agree": 15, "disagree": 0}}, "r²SCAN against HSE06": {"on_each_atom's_sign": {"agree": 6, "disagree": 0}, "on_each_pair's_order": {"agree": 15, "disagree": 0}, "mean_difference": -0.02, "mean_absolute_difference_as_percent_of_the_mean_size": 3.4, "mean_absolute_difference_in_changes_between_atoms_as_percent_of_their_mean_size": 4.0}, "PBEsol against HSE06": {"on_each_atom's_sign": {"agree": 5, "disagree": 0}, "on_each_pair's_order": {"agree": 10, "disagree": 0}, "mean_difference": -0.008, "mean_absolute_difference_as_percent_of_the_mean_size": 11.5, "mean_absolute_difference_in_changes_between_atoms_as_percent_of_their_mean_size": 11.3}}, "median minutes for one hole on 32 CPUs, with each functional starting from the last one's orbitals": {"PBEsol": 9.0, "r²SCAN": 5.6, "HSE06": 63.1}, "run_times": ["single points of the ground state in VASP, in PBEsol, then r²SCAN, then HSE06, 3 runs (270 atoms): 3,841 to 6,343 s each on 32 vCPUs (AMD EPYC, Intel Xeon).", "single points with a core hole in VASP, in PBEsol, then r²SCAN, then HSE06, 18 runs (270 atoms): 2,897 to 7,929 s each on 32 vCPUs (AMD EPYC, Intel Xeon).", "single points with a core hole and no empty bands in VASP, from PBEsol's ground state, in PBEsol, then r²SCAN (270 atoms): 2,882 s on 32 vCPUs (AMD EPYC)."]}